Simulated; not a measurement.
{"formula": "SrCaLa2Pt", "space_group": "P4/mmm", "property": "relaxed structure and formation energy", "method": {"name": "r²SCAN", "program": "our DFT code", "known_error": "On alloys and other crystals with few anions or none in our tests, it missed measured formation enthalpies by 0.05 eV per atom and volumes by 1.5% on average. Its competing phases and elements may have used any of our builds. Put on one zero, their energies agreed within 0.13 meV per atom in nine of ten, but about one magnetic run in fifty ended in another state."}, "notes": ["A learned potential took the relaxation's first steps, and DFT finished it. No distortion of lower symmetry was looked for, except any that an order of spins or orbitals brings, so the crystal may be unstable against one.", "The values with spin–orbit coupling rest on a further run, with no atom moved. All the others leave it out. In our tests on six compounds, our DFT code and VASP differed by 0.01 eV per atom on average in the coupling's effect on the formation energy.", "The hull is built from a list of measured and predicted phases of these elements, in the same method. Most of those were relaxed by a learned potential and then loosely by DFT, which in a few left the potential's cell as it was.", "In our tests the cohesive energies of 22 transition metals missed by 0.4 eV per atom on average, and a compound carries its elements' errors in proportion.", "The states at the Fermi level are averaged over about 0.1 eV.", "Our list of phases has no other structure of this formula, so none was compared."], "structure": {"cell": {"a": 5.745, "c": 5.956}, "sites": [["Sr", "1a", 0, 0, 0], ["Ca", "1c", 0.5, 0.5, 0], ["La", "2e", 0, 0.5, 0.5], ["Pt", "1d", 0.5, 0.5, 0.5]], "relaxed_in": "r²SCAN", "before_relaxation": {"source": "a calculated one from the Alexandria database", "space_group": "P4/mmm", "cell": {"a": 5.751, "c": 5.928}, "sites": [["Sr", "1a", 0, 0, 0], ["Ca", "1c", 0.5, 0.5, 0], ["La", "2e", 0, 0.5, 0.5], ["Pt", "1d", 0.5, 0.5, 0.5]]}}, "values": {"formation_energy_eV_per_atom": -0.478, "energy_above_hull_meV_per_atom": 82, "cohesive_energy_eV_per_atom": 3.96, "band_gap_eV": 0.0, "states_at_fermi_level_per_eV_per_atom": 1.0, "unenhanced_sommerfeld_coefficient_mJ_per_K2_per_mol_of_atoms": 2.35, "density_g_per_cm3": 5.07, "volume_Å3_per_atom": 39.32, "magnetic_order": "none", "formation_energy_with_spin_orbit_eV_per_atom": -0.465, "band_gap_with_spin_orbit_eV": 0.0, "states_at_fermi_level_with_spin_orbit_per_eV_per_atom": 0.97, "dimensions_of_bonding": 3, "is_polar": false, "nearest_neighbours_Å": {"La–Pt": 2.87, "Ca–Pt": 2.98, "Sr–Ca": 4.06}, "neighbours": {"Sr": "4 Ca at 4.06 Å and 8 La at 4.14 Å [cuboctahedron]", "Ca": "2 Pt at 2.98 Å (180° apart) and 4 Sr at 4.06 Å", "La": "2 Pt at 2.87 Å (180° apart), 4 La at 4.06 Å, 4 Sr at 4.14 Å and 4 Ca at 4.14 Å", "Pt": "4 La at 2.87 Å and 2 Ca at 2.98 Å"}, "lowest_mixture_of_other_formulas": [{"formula": "La7Pt3", "space_group": "P6_3mc", "share_of_atoms": 0.545, "formation_energy_eV_per_atom": -0.844, "structure_is_from": "the Materials Project"}, {"formula": "Sr2Ca", "space_group": "P-3m1", "share_of_atoms": 0.3, "formation_energy_eV_per_atom": -0.01, "structure_is_from": "our own calculations"}, {"formula": "Ca4LaPt2", "space_group": "C2/c", "share_of_atoms": 0.127, "formation_energy_eV_per_atom": -0.759, "structure_is_from": "our own calculations"}, {"formula": "Ca", "share_of_atoms": 0.027}], "energy_above_that_mixture_meV_per_atom": 82}, "notes_on_the_results": {"notes": ["The formation energy is relative to fcc Sr (ferromagnetic in r²SCAN, unlike the real metal; the moments lower that metal by about 8 meV per Sr atom), fcc Ca, double hcp La and fcc Pt.", "No lower state came from starting with parallel or opposed spins."]}, "run_times": {"relaxation_and_ground_state": ["The learned potential PET-MAD, first guess at the structure, which DFT may not use (5 atoms): 14 s on 4 vCPUs (Intel Xeon).", "Our DFT code, r²SCAN single point, 15 runs: from 6 s (5 atoms, 144 k-points, light settings) to 45 s (10 atoms, 72 k-points, spin-polarised, light settings) on 4 vCPUs, summing to 5.8 min.", "Our DFT code, r²SCAN relaxation, 2 runs (5 atoms, 5 steps): 13 s (200 k-points) and 25 s (432 k-points) on 4 vCPUs (AMD EPYC).", "Our DFT code, r²SCAN single point with band energies (5 atoms, 250 k-points, bands at 125 k-points): 25 s on 4 vCPUs (Intel Xeon).", "Our DFT code, r²SCAN single point with density of states (5 atoms, 5×5×5 k-mesh, 10×10×10 k-mesh for the density of states): 16 s on 4 vCPUs (Intel Xeon).", "Our DFT code, r²SCAN+SOC single point with density of states (5 atoms, 5×5×5 k-mesh, 10×10×10 k-mesh for the density of states): 11 s on 16 vCPUs (AMD EPYC).", "Together these used 32 vCPU-minutes."]}}